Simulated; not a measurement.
{"formula": "TaRu7", "space_group": "P-6m2", "property": "thermal expansion", "method": {"name": "the quasi-harmonic approximation to first order (Grüneisen's relation), by finite displacements in r²SCAN", "program": "The DFT code for the forces and stresses, with our own scripts for the phonons and their sums", "known_error": "In our test of r²SCAN on 24 metals, mostly elements, the mean coefficient near 300 K was typically 10% from the measured one, and nine in ten were within 27%, while along an axis r²SCAN and PBEsol differed by up to 7 × 10⁻⁶/K in seven metals, and by 17 in a layered one."}, "notes": ["The phonons are frozen waves at 2 special wavevectors, in supercells of up to 16 atoms, with the crystal pulled and pushed by up to 0.8%.", "The modes and the stiffness are kept as at 0 K, so above 300 K a real crystal's coefficient usually rises further than these do.", "The full quasi-harmonic approximation, which lets the crystal soften as it swells and here, as a simplification, takes each frequency as a straight line in the strain, is no surer than the first order.", "In our test, a finer set of wavevectors typically moved the Grüneisen parameter of a group of modes by under 0.1, but by up to 0.4, and its mean frequency by up to 6%.", "The listed modes are at the volume of 0 K, and their Grüneisen parameters are for pressure from all sides. A single mode's is less sure than a group's, above all at a low frequency.", "In a metal the axes are much less sure than their mean.", "Left out are defects, melting and other changes of phase, and any anharmonicity beyond the modes' shift with strain.", "A mean coefficient is over the directions, and at one temperature unless a range is named. The bulk moduli are Reuss's bound. Those at 0 and 300 K are the static lattice's at those temperatures' volumes, so they have only the softening that comes from swelling. The modes are grouped by frequency, and their Grüneisen parameters are weighted by heat capacity. Those, the thermal pressures and any compliances are at the volume of 0 K with zero-point motion, and the mean coefficient is the thermal pressure over three times the modulus there.", "The values leave out spin–orbit coupling."], "structure": {"cell": {"a": 5.467, "c": 4.331}, "sites": [["Ta", "1a", 0, 0, 0], ["Ru", "1d", "1/3", "2/3", 0.5], ["Ru", "3j", 0.4965, 0.5035, 0], ["Ru", "3k", 0.8284, 0.1716, 0.5]], "relaxed_in": "r²SCAN", "starting_structure": "an ordered model of a disordered alloy, made by putting other elements into a structure from the Materials Project or the Crystallography Open Database and relaxing it with the learned potential PET-OMat"}, "values": {"mean_linear_expansion_at_300_K_1e-6_per_K": 6.6, "expansion_by_axis_at_300_K_1e-6_per_K": {"a": 5.6, "b": 5.6, "c": 8.7}, "thermal_pressure_by_axis_at_300_K_MPa_per_K": {"a": 5.7, "b": 5.7, "c": 7.2}, "compliances_at_0_K_per_TPa": {"S11 + S12": 1.66, "S13": -0.53, "S33": 2.04}, "mean_linear_expansion_by_temperature_1e-6_per_K": {"100 K": 4.1, "200 K": 6.1, "300 K": 6.6, "400 K": 6.8, "500 K": 7.0, "700 K": 7.1, "1000 K": 7.3, "1300 K": 7.4}, "mean_linear_expansion_from_300_to_1000_K_1e-6_per_K": 7.0, "fully_quasi_harmonic_expansion_at_300_K_1e-6_per_K": 6.9, "electrons_part_of_expansion_1e-6_per_K": 0.1, "mean_gruneisen_parameter_at_300_K": 2.15, "mean_frequency_by_third_of_the_modes_cm-1": {"lowest": 133, "middle": 178, "highest": 224}, "gruneisen_parameter_by_third_of_the_modes": {"lowest": 2.0, "middle": 2.3, "highest": 2.2}, "part_of_mean_expansion_by_third_of_the_modes_1e-6_per_K": {"lowest": 2.1, "middle": 2.3, "highest": 2.2}, "thermal_pressure_at_300_K_MPa_per_K": 6.1, "zero_point_swelling_percent_of_volume": 0.27, "volume_at_300_K_Å3_per_atom": 14.1, "density_at_300_K_g_per_cm3": 13.08, "static_bulk_modulus_GPa": 312, "bulk_modulus_at_0_K_GPa": 308, "bulk_modulus_at_300_K_GPa": 303, "heat_capacity_at_constant_pressure_at_300_K_J_per_K_mol_atoms": 24.4, "specific_heat_at_300_K_J_per_g_K": 0.22, "electrons_part_of_heat_capacity_J_per_K_mol_atoms": 0.7, "calculated_wavevectors": [{"at": "M", "percent_of_zone": 50.0, "modes_as_cm-1_and_gruneisen_parameter": [[97, 1.7], [99, 1.9], [110, 1.9], [117, 1.6], [145, 2.0], [148, 1.9], [158, 2.6], [159, 1.6], [162, 3.0], [165, 3.0], [174, 2.54], [180, 2.29], [181, 2.6], [182, 1.98], [188, 3.03], [190, 2.07], [190, 2.35], [210, 2.91], [210, 1.93], [213, 2.08], [218, 2.18], [222, 1.95], [227, 2.0], [231, 2.2]]}, {"at": "L", "percent_of_zone": 50.0, "modes_as_cm-1_and_gruneisen_parameter": [[106, 2.1], [117, 2.0], [125, 1.9], [131, 2.9], [145, 2.3], [153, 1.9], [157, 1.9], [159, 1.9], [159, 2.1], [163, 1.7], [167, 1.6], [168, 2.0], [184, 2.26], [198, 2.1], [200, 2.23], [215, 1.96], [216, 2.46], [220, 2.41], [225, 2.32], [228, 2.44], [232, 2.4], [237, 2.14], [238, 2.04], [243, 2.25]]}]}, "ground_state": {"method": "r²SCAN", "program": "dft", "energy_above_hull_meV_per_atom": 39, "magnetic_order": "none"}, "notes_on_the_results": {"notes": ["The wavevectors were chosen by the learned potentials PET-OMAD and PET-MAD, which give 6.7 and 8.3 × 10⁻⁶/K for the mean coefficient, on structures that the potentials relaxed and DFT didn't. In our tests such a set typically missed a denser one's mean coefficient by 1%, and one time in ten by 4%, and an axis by three times as much.", "No mode at these wavevectors has a negative Grüneisen parameter.", "In DFT the crystal has no imaginary mode at the wavevectors that were calculated for these numbers, near the volume that zero-point motion gives it. The electrons are smeared by 0.25 eV, which can hide an instability that comes from states near the Fermi level. The crystal is stable throughout the zone in the learned potentials PET-OMAD, PET-MAD and PET-OMat, on structures that the potentials relaxed and DFT didn't.", "A separate calculation of its harmonic spectrum, by frozen waves, found no imaginary mode at its own wavevectors."]}, "run_times": {"this_property": ["The learned potential PET-OMAD, relaxation, and quasi-harmonic phonons in supercells (8-atom unit cell): 89 s on 4 vCPUs (AMD EPYC).", "The learned potential PET-MAD, relaxation, and quasi-harmonic phonons in supercells (8-atom unit cell): 2.3 min on 4 vCPUs (AMD EPYC).", "The learned potential PET-OMat, relaxation, and quasi-harmonic phonons in supercells (8-atom unit cell): 86 s on 4 vCPUs (AMD EPYC).", "r²SCAN single point, 14 runs (8 atoms, 972 k-points): 24 to 29 s each on 4 vCPUs (AMD EPYC), summing to 6.2 min.", "r²SCAN single point, 60 runs (16 atoms): from 18 s to 34 s (both of those: 140 k-points) on 16 vCPUs (AMD EPYC), summing to 25 min.", "Together these used 7.4 vCPU-hours."]}}